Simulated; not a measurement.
{"formula": "CuPtO2", "space_group": "Pmmm", "property": "orbital make-up of the electronic states", "method": {"name": "r²SCAN+U (U = 3 eV on Cu), with Löwdin's projections of the states", "program": "our DFT code", "known_error": "In our tests on eleven compounds of Cr to Ni, VASP's U, which acts on other orbitals than our DFT code's, gave the d states 1 to 9 points more of the valence edge, in one made the lowest empty state another band's, and moved the d states' centre up by up to 0.4 eV and the anion's p down by up to 0.6 in the five where those were compared, while another choice of orbitals often changes a share by 10 to 60% of itself."}, "notes": ["Our DFT code projects the states on free atoms' orbitals, made orthogonal by Löwdin's method, and our own script averages over energy, so counts and shares are approximate.", "A shell's centre is the mean energy of the middle 80% of its filled states, over all its element's atoms, and its marks are the means around their 10% and 90% points. Its count includes its share of the bonds, so a formally empty shell has one too.", "What a shell has below the lowest energy that is counted, as in the 2s bands of N, O and F, is left out, so its count can be short.", "Energies are from the Fermi level, and states are counted down to −12 eV. A shell may have gaps between its marks, so its centre is a mean and needn't be a level. Weight in a distant band can pull a mark far out, and the centre too.", "The U lowers the filled states of the shell that it acts on and raises the empty ones, so these figures depend on its size.", "Densities of states are of both spins, and are converged to about 5%, except beside narrow peaks and in dips. Those at the Fermi level are averaged over about 0.1 eV, so beside a steep edge they take in its tail.", "The rest of the states lies in shells that aren't named, such as most elements' outer s, or in no orbital, as between the atoms. Most metals' empty p shells aren't projected on, so their neighbours' counts and shares take in part of that weight.", "These states are calculated without spin–orbit coupling, which would split Pt 5d.", "The remaining notes are on the crystal's structure and ground state.", "r²SCAN+U can choose the wrong magnetic order, or give one to a crystal that really has none."], "caution": "The crystal's structure or ground state is in some doubt; see the notes after the results.", "values": {"filled_shells": {"Cu 3d": {"electrons_per_atom": 9.4, "centre_eV": -4.36, "lower_mark_eV": -6.8, "upper_mark_eV": -2.9}, "Pt 5d": {"electrons_per_atom": 8.2, "centre_eV": -3.63, "lower_mark_eV": -7.7, "upper_mark_eV": -1.5}, "O 2p": {"electrons_per_atom": 5.0, "centre_eV": -6.01, "lower_mark_eV": -8.3, "upper_mark_eV": -2.2}}, "states_at_the_fermi_level_per_eV_per_atom": 0.33, "mean_states_per_eV_per_atom_in_ranges_from_the_fermi_level": {"−1.5 to 0 eV": 0.27, "−0.3 to 0 eV": 0.24, "0 to 0.3 eV": 0.45, "0 to 1.5 eV": 0.28}, "shares_at_the_fermi_level_percent": {"Cu 3d": 36, "Pt 5d": 32, "O 2p": 24, "the rest": 8}, "states_at_the_fermi_level_per_eV_per_atom_of_its_element": {"Cu 3d": 0.49, "Pt 5d": 0.42, "O 2p": 0.16}}, "structure": {"cell": {"a": 2.941, "b": 3.086, "c": 5.264}, "sites": [["Cu", "1a", 0, 0, 0], ["Pt", "1h", 0.5, 0.5, 0.5], ["O", "2s", 0.5, 0, 0.2495]], "relaxed_in": "r²SCAN+U (U = 3 eV on Cu)", "starting_structure": "a calculated one from the Alexandria database"}, "ground_state": {"method": "r²SCAN+U", "program": "our DFT code", "energy_above_hull_meV_per_atom": 75, "magnetic_order": "antiferromagnetic", "kind_of_order_is_decided_in_this_method": false}, "notes_on_the_results": {"notes": ["Within 1.5 eV of the Fermi level the density of states, per eV and atom and averaged over about 0.1 eV, is highest (0.62) at −1.15 eV. It stays above half of that from −1.38 to −0.93 eV. Within 1.5 eV of the Fermi level it is lowest (0.079) at −0.60 eV.", "The remaining notes are on the crystal's structure and ground state.", "The crystal lies 75 meV per atom above another structure of this formula, one from the Materials Project in space group Pmna.", "The magnetic order is undecided, since the lowest states are too close to rank with confidence.", "The electrons with a U may settle in several states, and this is the lowest that a search found in this cell.", "The crystal comes out as a metal with its U, which suits insulators: a U favours moments, and an order of charges or orbitals that would open a gap can be missed."]}, "run_times": {"this_property": ["Our DFT code, r²SCAN+U single point with density of states (8 atoms, 9×9×9 k-mesh, 17×17×17 k-mesh for the density of states, spin-polarised): 27 s on 16 vCPUs (AMD EPYC)."]}}